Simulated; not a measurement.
{"formula": "AlSeCl7", "space_group": "P1", "property": "electric field gradients and quadrupole couplings", "method": {"name": "r²SCAN+rVV10", "program": "dft", "known_error": "In our tests on 74 crystals, 83 quadrupole couplings of various elements lay typically 10% from the measured ones, and within 25% four times in five, though small ones can be far off."}, "notes": ["The gradients are for atoms at rest. Vzz is the tensor's principal value of largest size. A coupling is the size of eQVzz/h, for the isotope's tabulated quadrupole moment Q (Stone, IAEA, INDC(NDS)-0833, 2021). A site's number counts its element's sites in the structure's order.", "The remaining notes are on the crystal's structure and ground state.", "In a crystal of molecules, the gap in r²SCAN+rVV10 was typically 35 to 45% narrower than by G₀W₀ in our tests."], "structure": {"cell": {"a": 6.257, "b": 8.141, "c": 9.651, "alpha": 85.5, "beta": 77.42, "gamma": 83.06}, "sites": [["Al", "1a", 0, 0, 0], ["Al", "1a", 0.2617, 0.4316, 0.4375], ["Se", "1a", 0.5825, 0.6006, 0.0083], ["Se", "1a", 0.8029, 0.0383, 0.4824], ["Cl", "1a", 0.0423, 0.2054, 0.8515], ["Cl", "1a", 0.0882, 0.9262, 0.5601], ["Cl", "1a", 0.0865, 0.059, 0.1933], ["Cl", "1a", 0.209, 0.7891, 0.9058], ["Cl", "1a", 0.2732, 0.6359, 0.2784], ["Cl", "1a", 0.3489, 0.5104, 0.6187], ["Cl", "1a", 0.4424, 0.3768, 0.9864], ["Cl", "1a", 0.4715, 0.2214, 0.3441], ["Cl", "1a", 0.5802, 0.0787, 0.6839], ["Cl", "1a", 0.6849, 0.8132, 0.4371], ["Cl", "1a", 0.6633, 0.9411, 0.0493], ["Cl", "1a", 0.7793, 0.6187, 0.7958], ["Cl", "1a", 0.836, 0.502, 0.1216], ["Cl", "1a", 0.9237, 0.3752, 0.4853]], "relaxed_in": "r²SCAN+rVV10", "starting_structure": "a calculated one from the Materials Project"}, "values": {"sites": {"Al1": {"Vzz_1e21_V_per_m2": -0.86, "asymmetry": 0.33, "isotope": "27Al", "quadrupole_coupling_size_MHz": 3.06, "highest_NQR_line_MHz": 0.9}, "Al2": {"Vzz_1e21_V_per_m2": -1.2, "asymmetry": 0.29, "isotope": "27Al", "quadrupole_coupling_size_MHz": 4.26, "highest_NQR_line_MHz": 1.26}, "Se1": {"Vzz_1e21_V_per_m2": -20.0, "asymmetry": 0.02}, "Se2": {"Vzz_1e21_V_per_m2": -19.4, "asymmetry": 0.04}, "Cl1": {"Vzz_1e21_V_per_m2": 11.4, "asymmetry": 0.16, "Vzz_axis": "towards a neighbouring Al", "isotope": "35Cl", "quadrupole_coupling_size_MHz": 22.6, "highest_NQR_line_MHz": 11.3}, "Cl2": {"Vzz_1e21_V_per_m2": 35.8, "asymmetry": 0.01, "Vzz_axis": "towards a neighbouring Se", "isotope": "35Cl", "quadrupole_coupling_size_MHz": 70.6, "highest_NQR_line_MHz": 35.3}, "Cl3": {"Vzz_1e21_V_per_m2": 11.7, "asymmetry": 0.45, "Vzz_axis": "towards a neighbouring Al", "isotope": "35Cl", "quadrupole_coupling_size_MHz": 23.2, "highest_NQR_line_MHz": 12.0}, "Cl4": {"Vzz_1e21_V_per_m2": 11.9, "asymmetry": 0.43, "Vzz_axis": "towards a neighbouring Al", "isotope": "35Cl", "quadrupole_coupling_size_MHz": 23.5, "highest_NQR_line_MHz": 12.1}, "Cl5": {"Vzz_1e21_V_per_m2": 10.7, "asymmetry": 0.58, "Vzz_axis": "at 12° to its shortest bond (to Al)", "isotope": "35Cl", "quadrupole_coupling_size_MHz": 21.2, "highest_NQR_line_MHz": 11.2}, "Cl6": {"Vzz_1e21_V_per_m2": 12.1, "asymmetry": 0.04, "Vzz_axis": "towards a neighbouring Al", "isotope": "35Cl", "quadrupole_coupling_size_MHz": 24.0, "highest_NQR_line_MHz": 12.0}, "Cl7": {"Vzz_1e21_V_per_m2": 36.4, "asymmetry": 0.03, "Vzz_axis": "towards a neighbouring Se", "isotope": "35Cl", "quadrupole_coupling_size_MHz": 72.0, "highest_NQR_line_MHz": 36.0}, "Cl8": {"Vzz_1e21_V_per_m2": 11.8, "asymmetry": 0.5, "Vzz_axis": "at 13° to its shortest bond (to Al)", "isotope": "35Cl", "quadrupole_coupling_size_MHz": 23.3, "highest_NQR_line_MHz": 12.1}, "Cl9": {"Vzz_1e21_V_per_m2": 36.7, "asymmetry": 0.02, "Vzz_axis": "towards a neighbouring Se", "isotope": "35Cl", "quadrupole_coupling_size_MHz": 72.6, "highest_NQR_line_MHz": 36.3}, "Cl10": {"Vzz_1e21_V_per_m2": 36.1, "asymmetry": 0.02, "Vzz_axis": "towards a neighbouring Se", "isotope": "35Cl", "quadrupole_coupling_size_MHz": 71.3, "highest_NQR_line_MHz": 35.6}, "Cl11": {"Vzz_1e21_V_per_m2": 10.9, "asymmetry": 0.57, "Vzz_axis": "towards a neighbouring Al", "isotope": "35Cl", "quadrupole_coupling_size_MHz": 21.5, "highest_NQR_line_MHz": 11.3}, "Cl12": {"Vzz_1e21_V_per_m2": 36.1, "asymmetry": 0.03, "Vzz_axis": "towards a neighbouring Se", "isotope": "35Cl", "quadrupole_coupling_size_MHz": 71.4, "highest_NQR_line_MHz": 35.7}, "Cl13": {"Vzz_1e21_V_per_m2": 36.0, "asymmetry": 0.02, "Vzz_axis": "towards a neighbouring Se", "isotope": "35Cl", "quadrupole_coupling_size_MHz": 71.1, "highest_NQR_line_MHz": 35.6}, "Cl14": {"Vzz_1e21_V_per_m2": 11.1, "asymmetry": 0.58, "Vzz_axis": "at 12° to its shortest bond (to Al)", "isotope": "35Cl", "quadrupole_coupling_size_MHz": 22.0, "highest_NQR_line_MHz": 11.6}}}, "ground_state": {"method": "r²SCAN+rVV10", "program": "dft", "energy_above_hull_meV_per_atom": 0, "magnetic_order": "none"}, "notes_on_the_results": {"notes": ["By Löwdin's projections, Cl12's p orbital along the axis of Vzz holds 1.30 electrons, and the two across it 1.92 each on average; Cl7's p orbital along the axis of Vzz holds 1.29 electrons, and the two across it 1.92 each on average; Cl9's p orbital along the axis of Vzz holds 1.29 electrons, and the two across it 1.92 each on average. These counts move charge from anions to cations, so they compare only between sites with like neighbours, and to about 0.03 electron. In our tests such counts followed large changes of a gradient, but not always those of about 10%."]}, "run_times": {"this_property": ["r²SCAN+rVV10 single point with electric field gradients (18 atoms, 90 k-points): 24 s on 16 vCPUs (AMD EPYC).", "r²SCAN+rVV10 single point (18 atoms, 90 k-points): 30 s on 16 vCPUs (AMD EPYC).", "Together these used 14 vCPU-minutes."]}}